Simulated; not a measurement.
{"formula": "MgFe2O5", "space_group": "Cmcm", "property": "electric field gradients and quadrupole couplings", "method": {"name": "r²SCAN+U (U = 2.5 eV on Fe)", "program": "dft", "known_error": "In our tests on 74 crystals, none a known magnet or with a U, 83 quadrupole couplings lay typically 10% from the measured ones, but small ones can be far off, and in four salts with nearly degenerate d orbitals Fe's Mössbauer splittings were mostly 1.6 to 3 times too large."}, "notes": ["The gradients are for atoms at rest. Vzz is the tensor's principal value of largest size. A coupling is the size of eQVzz/h, for the isotope's tabulated quadrupole moment Q (Stone, IAEA, INDC(NDS)-0833, 2021). A site's number counts its element's sites in the structure's order.", "The gradients are those of the magnetic state, whose order, uneven filling of the orbitals or slight distortion can give a site a gradient or an asymmetry that the structure's symmetry forbids. Where it makes a site's atoms differ, the largest is given. An NQR line leaves out the hyperfine field of that order, which would split it.", "The remaining notes are on the crystal's structure and ground state.", "In our tests on oxides, the gap in r²SCAN with a U missed measured ones by 0.5 eV on average, and was about as often too wide as too narrow.", "r²SCAN+U can choose the wrong magnetic order, or give one to a crystal that really has none."], "caution": "The crystal's structure or ground state is in some doubt; see the notes after the results.", "structure": {"cell": {"a": 3.943, "b": 9.425, "c": 9.483}, "sites": [["Mg", "4c", 0, 0.2088, 0.25], ["Fe", "8f", 0, 0.1389, 0.5582], ["O", "4c", 0, 0.7818, 0.25], ["O", "8f", 0, 0.0446, 0.1146], ["O", "8f", 0, 0.3095, 0.0537]], "relaxed_in": "r²SCAN+U (U = 2.5 eV on Fe)", "starting_structure": "a calculated one from the Alexandria database"}, "values": {"sites": {"Mg": {"Vzz_1e21_V_per_m2": -0.77, "asymmetry": 0.32, "Vzz_axis": "along c", "isotope": "25Mg", "quadrupole_coupling_size_MHz": 3.71, "highest_NQR_line_MHz": 1.09}, "Fe": {"Vzz_1e21_V_per_m2": 1.67, "asymmetry": 0.75}, "O1": {"Vzz_1e21_V_per_m2": 7.42, "asymmetry": 0.51, "isotope": "17O", "quadrupole_coupling_size_MHz": 4.59, "highest_NQR_line_MHz": 1.32}, "O2": {"Vzz_1e21_V_per_m2": -8.55, "asymmetry": 0.22, "isotope": "17O", "quadrupole_coupling_size_MHz": 5.29, "highest_NQR_line_MHz": 1.57}, "O3": {"Vzz_1e21_V_per_m2": -7.63, "asymmetry": 0.4, "isotope": "17O", "quadrupole_coupling_size_MHz": 4.73, "highest_NQR_line_MHz": 1.38}}}, "ground_state": {"method": "r²SCAN+U", "program": "dft", "energy_above_hull_meV_per_atom": 156, "magnetic_order": "antiferromagnetic"}, "notes_on_the_results": {"notes": ["The remaining notes are on the crystal's structure and ground state.", "In its magnetic order, a distortion shifts atoms by up to 0.01 Å, which is averaged out in the structure that is given.", "The electrons with a U may settle in several states, and this is the lowest that a search found in this cell."]}, "run_times": {"this_property": ["r²SCAN+U single point with electric field gradients (32 atoms, 240 k-points, spin-polarised): 52 s on 16 vCPUs (AMD EPYC)."]}}